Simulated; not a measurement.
{"formula": "Bi(TeO3)F", "space_group": "Pca2_1", "property": "piezoelectric response", "method": {"name": "r²SCAN, from the Berry phases and stresses of strained cells, the Born charges and the vibrations at Γ, at 0 K", "program": "dft", "known_error": "In our tests of r²SCAN on three crystals like wurtzite, d₃₃ was 2 to 20% from the measured one, and a soft crystal's coefficients, or those whose electrons' and atoms' parts largely cancel, can be much further off."}, "notes": ["The coefficients are the independent ones of one domain, in Voigt's notation, with x along a and y in the plane of a and b. e is for a held strain, and d for a free crystal. Both change sign in the inverted crystal.", "The values leave out spin–orbit coupling.", "The remaining notes are on the crystal's structure and ground state.", "With spin–orbit coupling a gap in r²SCAN is usually too narrow, so it needn't be nearer the real one than the gap without."], "structure": {"cell": {"a": 6.718, "b": 7.147, "c": 7.597}, "sites": [["Bi", "4a", 0.1512, 0.1601, 0], ["Te", "4a", 0.1893, 0.6453, 0.1773], ["O", "4a", 0.0582, 0.2309, 0.7041], ["O", "4a", 0.0871, 0.4667, 0.0174], ["O", "4a", 0.2042, 0.8239, 0.5195], ["F", "4a", 0.0748, 0.1579, 0.3124]], "relaxed_in": "r²SCAN", "starting_structure": "a guess, made by putting other elements into another crystal's structure, and relaxing or resizing it with learned potentials"}, "values": {"largest_longitudinal_e_C_per_m2": 0.7, "largest_longitudinal_d_pC_per_N": 12.1, "largest_shear_d_pC_per_N": 21.0, "size_of_hydrostatic_d_pC_per_N": null, "largest_longitudinal_g_mV_m_per_N": 49.6, "largest_thickness_coupling_k2_percent": null, "largest_shear_thickness_coupling_k2_percent": 5.4, "largest_clamped_film_e31f_C_per_m2": 1.73, "largest_harvesting_figure_GPa": 5.9, "e_C_per_m2": {"e15": -0.68, "e24": 0.18, "e31": 0.33, "e32": 1.64, "e33": -0.42}, "d_pC_per_N": {"d15": -19.9, "d24": 20.1, "d31": 0.5, "d32": 14.3, "d33": -7.0}, "elastic_constants_GPa": {"C11": 96.5, "C12": 39.0, "C13": 38.9, "C22": 126, "C23": 24.7, "C33": 113, "C44": 9.1, "C55": 34.0, "C66": 20.2}}, "ground_state": {"method": "r²SCAN", "program": "dft", "energy_above_hull_meV_per_atom": 0, "magnetic_order": "none"}, "notes_on_the_results": {"notes": ["The longitudinal e is largest in size along (x, y, z) = (0.00, 0.85, 0.53), at +0.70 C/m². Of that, +0.25 comes from the electrons with the atoms held, and +0.45 from the atoms' shifts, to which the vibration at 35 cm⁻¹ (69% Bi, 16% F and 10% Te, by kinetic energy) gives +0.73.", "The coupling k² of a plate's longitudinal thickness vibration is too unsure to count as a result, since a strain or a vibration is so soft that a small error in its stiffness would change it by more than a quarter. A shear thickness vibration's k² is up to 5.4%, with the normal along a. Its motion is along (x, y, z) = (0.00, 0.00, 1.00), with an e of 0.68 C/m² in size and a stiffness at zero field of 34.0 GPa. The static permittivity along that normal is 26.6.", "In a film that its substrate holds in the plane, the transverse coefficient e₃₁,f, which is the charge on its faces for a stretch in the plane, is up to 1.73 C/m² in size, with the film's normal along c. With that normal, e₃₁,f is +1.73 C/m² for a stretch along (x, y, z) = (0.00, 1.00, 0.00), against +0.47 for one across that. Of the +1.73, 0.00 comes from the electrons with the atoms held, and +1.73 from the atoms' shifts, to which the vibration at 35 cm⁻¹ (69% Bi, 16% F and 10% Te, by kinetic energy) gives +1.21. The harvesting figure e₃₁,f²/ε is up to 5.9 GPa, with the normal along c, where the film's relative permittivity is 57.5.", "In size, the largest longitudinal d is 12.1 pC/N, along (x, y, z) = (0.00, 0.85, 0.53). The largest voltage coefficient g of a plate with electrodes on its faces, which is d over the free crystal's permittivity, both along its normal, is 49.6 mV m/N, along (x, y, z) = (0.00, 0.92, 0.40). The largest shear coefficient of any cut is 21.0 pC/N in size, with the field along (x, y, z) = (0.00, 0.50, 0.86), and the shear in a plane that contains the field. The hydrostatic coefficient is too unsure to count as a result, since a small error in the forces would change it by more than a quarter. For a field along the polar axis, in whichever sense gives the larger result, the least of the three principal strain coefficients is −7.0 pC/N.", "Those oversensitive figures came out as follows: the longitudinal k² 2.5% and the hydrostatic coefficient 7.8 pC/N.", "The remaining notes are on the crystal's structure and ground state.", "Without spin–orbit coupling, a wide gap in r²SCAN of an oxide of Bi is typically within about 10% of the measured edge of absorption."]}, "run_times": {"this_property": ["r²SCAN DFPT Γ-point phonons, permittivity and Born charges with their ground state (24 atoms, 36 k-points, further k-points of its own for the field's response): 2.2 min on 16 vCPUs (Intel Xeon).", "r²SCAN DFPT Γ-point phonons with their ground state (24 atoms, 96 k-points): 4.8 min on 16 vCPUs (Intel Xeon).", "r²SCAN single point with Berry-phase polarisation (24 atoms, 4×4×4 k-mesh): 37 s on 4 vCPUs (Intel Xeon).", "r²SCAN single point with Berry-phase polarisation, 6 runs (24 atoms, 4×4×4 k-mesh): 20 to 57 s each on 16 vCPUs (Intel Xeon), summing to 2.9 min.", "Together these used 2.7 vCPU-hours."]}}